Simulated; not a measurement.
{"material": "AlN with Ca on 4.17% of the cation sites and Hf on 4.17% of the cation sites, stress-free", "series": ["AlN with 2 X on cation sites and 2 Hf on cation sites, in a cell of 48 formula units, stress-free: the element X changes", "AlN with 2 Ca on cation sites and 2 X on cation sites, in a cell of 48 formula units, stress-free: the element X changes", "Wurtzites with 2 Ca on cation sites and 2 Hf on cation sites, in a cell of 48 formula units, stress-free: the host changes", "AlN with n Ca on cation sites and n Hf on cation sites, in a cell of 48 formula units, stress-free: the number n changes"], "method": "Plane-wave PAW DFT in our DFT code, with static nuclei, in a neutral periodic cell of 48 formula units, Al44Ca2Hf2N48. Structures were searched with the learned potential PET-MAD, which also proposed the steps, and relaxed on r²SCAN+rVV10's forces at the k-point (¼, ¼, ¼). Values in r²SCAN, PBEsol and LDA are each relaxed again in that functional, on its own lattice, and HSE06's are single points on the r²SCAN+rVV10 structures. Energies, gaps and charges are taken on four k-points that include Γ, after a search for lower electronic states, which also tries spin in the main method, and in the others if the gap is narrow. A gap is between the last filled and the first empty level there, a defect's included. The smooth cutoff is centred at 570 eV, or 510 eV in HSE06. The cell's size and c/a are free, and it keeps its hexagonal or cubic shape. The cations are in one fixed quasi-random arrangement. Coordinations are Hoppe's effective ones, with their weighted bond lengths. The layered structure is the wurtzite's own cell, relaxed with each column's mean buckling held at zero, so it needn't be a minimum. Rock salt and zinc blende have a quasi-random arrangement of their own. Two cells' levels are lined up by the mean electrostatic potential at their N atoms. There is no vibrational, surface or interface energy.", "known_errors": ["The checks against measurements give mean differences, for r²SCAN+rVV10 unless another method is named. Our marks were set beforehand. A value's is in brackets, and changes between compositions or stresses have to be within 50% of their size, with 80% going the right way.", "The lattice constant a, against AlScN and GaScN films: 0.8% off on 13 values (mark 1%); the changes are 31% off; 9 of 9 go the right way. This met our marks.", "The ratio c/a, against AlScN, AlBN, GaScN and ZnMgO films: 0.9% off on 20 values (mark 1.5%); the changes are 33% off; 12 of 12 go the right way. This met our marks.", "The HSE06 gap, against AlScN, AlBN, AlYN and ZnMgO films: 12% off on 13 values (mark 10%); the changes are 39% off; 7 of 8 go the right way. This missed our marks.", "The dopant's share past which rock salt is lower than wurtzite, against where it first appears in films: 33% off on 4 values (mark 25%). This missed our marks. It's 49% against 35 to 40% in AlScN, 37% against 58% in ZnMgO, and 19% against 30% in AlCrN.", "Other dopants weren't checked, nor the effects of vacancies or strain.", "VASP's r²SCAN+rVV10 differs by 1% on 7 energies (of 339 meV per formula unit on average).", "In undoped crystals, on 33 energies (of 350 meV per formula unit on average), the differences from the RPA are 3% for r²SCAN+rVV10, 5% for r²SCAN, 9% for PBEsol, 6% for LDA and 4% for HSE06.", "A doped cell's stress-free phases are searched twice, the second time harder. So a lower form may remain.", "Another quasi-random arrangement of the dopants changed 36 energies between phases by 5% on average, and 27 meV per formula unit at most."], "energy_over_the_wurtzite_phase_meV_per_formula_unit": {"layered hexagonal (held flat)": {"r²SCAN+rVV10": 197.4, "r²SCAN": 207.5, "PBEsol": 160.5, "LDA": 156.3, "HSE06": 195.4, "methods_agree_on_the_sign": "yes"}, "rock salt": {"r²SCAN+rVV10": 294.1, "r²SCAN": 336.7, "PBEsol": 201.0, "LDA": 186.9, "HSE06": 289.0, "methods_agree_on_the_sign": "yes"}, "zinc blende": {"r²SCAN+rVV10": 72.6, "r²SCAN": 72.6, "PBEsol": 67.2, "LDA": 68.4, "HSE06": 77.0, "methods_agree_on_the_sign": "yes"}}, "lowest_of_these": {"r²SCAN+rVV10": "wurtzite", "r²SCAN": "wurtzite", "PBEsol": "wurtzite", "LDA": "wurtzite", "HSE06": "wurtzite"}, "changes": {"from": "AlN, stress-free", "the layered hexagonal (held flat) phase's energy over the wurtzite phase's, in meV per formula unit": {"r²SCAN+rVV10": -20.0, "r²SCAN": -19.9, "PBEsol": -24.2, "LDA": -24.9, "HSE06": -20.5, "methods_agree_on_the_sign": "yes"}, "the rock salt phase's energy over the wurtzite phase's, in meV per formula unit": {"r²SCAN+rVV10": -6.8, "r²SCAN": -5.5, "PBEsol": -7.7, "LDA": -7.1, "HSE06": -1.4, "methods_agree_on_the_sign": "too close to tell"}, "the zinc blende phase's energy over the wurtzite phase's, in meV per formula unit": {"r²SCAN+rVV10": 24.7, "r²SCAN": 24.3, "PBEsol": 22.7, "LDA": 23.3, "HSE06": 24.7, "methods_agree_on_the_sign": "yes"}, "the wurtzite phase's gap, in eV": {"r²SCAN+rVV10": -0.84, "r²SCAN": -0.84, "PBEsol": -0.73, "LDA": -0.84, "HSE06": -0.79, "methods_agree_on_the_sign": "yes"}, "the wurtzite phase's last filled and first empty levels, in eV": {"HSE06": [0.44, -0.35]}}, "phases": {"wurtzite": {"search": "PET-MAD relaxed 51 starts, of which 51 kept this phase, and r²SCAN+rVV10 refined 2.", "r²SCAN+rVV10": {"a_A": 3.154, "c_A": 5.006, "c_over_a": 1.587, "mean_u": 0.3841, "least_and_most_buckling_of_a_column_A": [0.39, 0.65], "volume_per_cation_site_A3": 21.56, "by_element": {"Al": {"coordination": 4.0, "bond_A": 1.896, "bader_charge_e": 2.5}, "Ca": {"coordination": 4.0, "bond_A": 2.23, "bader_charge_e": 1.42}, "Hf": {"coordination": 4.0, "bond_A": 2.036, "bader_charge_e": 2.34}, "N": {"coordination": 3.9, "bond_A": 1.903, "bader_charge_e": -2.45}}}, "r²SCAN": {"a_A": 3.157, "c_A": 5.014}, "PBEsol": {"a_A": 3.162, "c_A": 5.012}, "LDA": {"a_A": 3.137, "c_A": 4.971}, "gap_eV": {"r²SCAN+rVV10": 4.05, "r²SCAN": 4.06, "PBEsol": 3.38, "LDA": 3.58, "HSE06": 4.84}}, "layered hexagonal (held flat)": {"r²SCAN+rVV10": {"a_A": 3.338, "c_A": 4.202, "c_over_a": 1.259, "mean_u": 0.5, "least_and_most_buckling_of_a_column_A": [0.0, 0.0], "volume_per_cation_site_A3": 20.27, "by_element": {"Al": {"coordination": 4.6, "bond_A": 1.954, "bader_charge_e": 2.52}, "Ca": {"coordination": 5.0, "bond_A": 2.21, "bader_charge_e": 1.38}, "Hf": {"coordination": 4.9, "bond_A": 2.082, "bader_charge_e": 2.36}, "N": {"coordination": 4.5, "bond_A": 1.962, "bader_charge_e": -2.47}}}, "r²SCAN": {"a_A": 3.341, "c_A": 4.208}, "PBEsol": {"a_A": 3.349, "c_A": 4.202}, "LDA": {"a_A": 3.323, "c_A": 4.162}, "gap_eV": {"r²SCAN+rVV10": 3.24, "r²SCAN": 3.26, "PBEsol": 2.78, "LDA": 2.75, "HSE06": 4.06}, "last_filled_and_first_empty_levels'_shifts_from_the_wurtzite_phase_eV": {"HSE06": [0.82, 0.04]}}, "rock salt": {"search": "PET-MAD relaxed 51 starts, of which 51 kept this phase, and r²SCAN+rVV10 refined 2.", "r²SCAN+rVV10": {"a_A": 4.105, "volume_per_cation_site_A3": 17.3, "by_element": {"Al": {"coordination": 5.9, "bond_A": 2.034, "bader_charge_e": 2.54}, "Hf": {"coordination": 6.0, "bond_A": 2.134, "bader_charge_e": 2.42}, "Ca": {"coordination": 6.0, "bond_A": 2.227, "bader_charge_e": 1.37}, "N": {"coordination": 5.8, "bond_A": 2.042, "bader_charge_e": -2.48}}}, "r²SCAN": {"a_A": 4.11}, "PBEsol": {"a_A": 4.113}, "LDA": {"a_A": 4.079}, "gap_eV": {"r²SCAN+rVV10": 3.37, "r²SCAN": 3.4, "PBEsol": 2.8, "LDA": 2.76, "HSE06": 4.14}, "last_filled_and_first_empty_levels'_shifts_from_the_wurtzite_phase_eV": {"HSE06": [0.55, -0.15]}}, "zinc blende": {"search": "PET-MAD relaxed 51 starts, of which 51 kept this phase, and r²SCAN+rVV10 refined 2.", "r²SCAN+rVV10": {"a_A": 4.424, "volume_per_cation_site_A3": 21.65, "by_element": {"Al": {"coordination": 4.0, "bond_A": 1.898, "bader_charge_e": 2.49}, "Hf": {"coordination": 4.0, "bond_A": 2.032, "bader_charge_e": 2.3}, "Ca": {"coordination": 4.0, "bond_A": 2.214, "bader_charge_e": 1.4}, "N": {"coordination": 3.9, "bond_A": 1.904, "bader_charge_e": -2.44}}}, "r²SCAN": {"a_A": 4.43}, "PBEsol": {"a_A": 4.433}, "LDA": {"a_A": 4.398}, "gap_eV": {"r²SCAN+rVV10": 2.49, "r²SCAN": 2.53, "PBEsol": 1.96, "LDA": 1.98, "HSE06": 3.18}, "last_filled_and_first_empty_levels'_shifts_from_the_wurtzite_phase_eV": {"HSE06": [0.58, -1.08]}}}, "r²SCAN+rVV10_structure_of_the_wurtzite_phase": {"cell_A": [[9.461, 0.0, 0.0], [0.0, 10.924, 0.0], [0.0, 0.0, 10.012]], "fractional_positions": {"Al": "0.9991 0.0021 0.0004; 0.1656 0.2505 0.9980; 0.0008 0.1667 0.2500; 0.1580 0.4139 0.2464; 0.9975 0.9986 0.5002; 0.1617 0.2517 0.5000; 0.9997 0.1670 0.7492; 0.1618 0.4175 0.7518; 0.9987 0.5003 0.9989; 0.1644 0.7494 0.9999; 0.0042 0.6662 0.2520; 0.1614 0.9166 0.2477; 0.9917 0.4993 0.5041; 0.1587 0.7540 0.5018; 0.0000 0.6656 0.7500; 0.1630 0.9167 0.7572; 0.3322 0.0004 0.9980; 0.5012 0.2476 0.0060; 0.3305 0.1722 0.2470; 0.5044 0.4093 0.2431; 0.5043 0.2456 0.4961; 0.3331 0.1605 0.7544; 0.3318 0.5007 0.0100; 0.4967 0.7509 0.9939; 0.3275 0.6742 0.2482; 0.5016 0.9208 0.2469; 0.5051 0.7539 0.5057; 0.3272 0.6710 0.7502; 0.5001 0.9170 0.7562; 0.6687 0.0003 0.9994; 0.8334 0.2485 0.9989; 0.6698 0.1635 0.2502; 0.8382 0.4109 0.2517; 0.6719 0.9965 0.5000; 0.8333 0.2471 0.5004; 0.6663 0.1596 0.7474; 0.8364 0.4159 0.7511; 0.6692 0.4970 0.0017; 0.8384 0.7534 0.9955; 0.8378 0.9225 0.2519; 0.6783 0.4984 0.5049; 0.8373 0.7529 0.5052; 0.6723 0.6686 0.7518; 0.8360 0.9180 0.7506", "Ca": "0.3349 0.0049 0.4958; 0.4987 0.4119 0.7512", "Hf": "0.3296 0.4994 0.4828; 0.6674 0.6705 0.2462", "N": "0.9993 0.0040 0.1888; 0.1627 0.2516 0.1863; 0.9993 0.1647 0.4415; 0.1449 0.4138 0.4349; 0.0004 0.0016 0.6921; 0.1672 0.2507 0.6927; 0.9999 0.1673 0.9394; 0.1674 0.4184 0.9439; 0.9972 0.5016 0.1891; 0.1641 0.7492 0.1885; 0.9970 0.6628 0.4430; 0.1417 0.9066 0.4312; 0.9992 0.4991 0.6937; 0.1622 0.7533 0.6927; 0.9998 0.6656 0.9401; 0.1627 0.9152 0.9482; 0.3313 0.0022 0.1955; 0.5038 0.2438 0.1937; 0.3301 0.2002 0.4287; 0.5192 0.4140 0.4407; 0.3300 0.9940 0.7207; 0.4987 0.2203 0.6795; 0.3335 0.1693 0.9461; 0.4985 0.4171 0.9758; 0.3309 0.5015 0.2085; 0.4877 0.7550 0.1830; 0.3335 0.6829 0.4381; 0.5272 0.9043 0.4297; 0.3076 0.5131 0.6811; 0.5003 0.7488 0.6965; 0.3312 0.6652 0.9420; 0.5026 0.9167 0.9463; 0.6705 0.9993 0.1883; 0.8347 0.2480 0.1902; 0.6709 0.1620 0.4392; 0.8350 0.4123 0.4404; 0.6691 0.9937 0.6919; 0.8320 0.2490 0.6914; 0.6666 0.1664 0.9399; 0.8339 0.4150 0.9420; 0.6730 0.4920 0.1927; 0.8467 0.7576 0.1875; 0.6705 0.6651 0.4495; 0.8351 0.9156 0.4416; 0.6907 0.5114 0.6882; 0.8369 0.7533 0.6947; 0.6685 0.6668 0.9488; 0.8346 0.9181 0.9405"}}, "run_times": ["one phase's search with PET-MAD, and its r²SCAN+rVV10 relaxations in our DFT code, 6 runs (96 atoms): 121 to 326 s each on 8 vCPUs (AMD EPYC, Intel Xeon).", "one route's r²SCAN+rVV10 relaxations and elastic bands in our DFT code, with starts and steps from PET-MAD (96 atoms): 1,452 s on 8 vCPUs (Intel Xeon).", "r²SCAN+rVV10 single points in our DFT code, with a search for lower electronic states and Bader charges (96 atoms): 574 s on 8 vCPUs (AMD EPYC).", "the phases, bands and saddle relaxed again in r²SCAN, in our DFT code, with steps from PET-MAD (96 atoms): 372 s on 8 vCPUs (Intel Xeon).", "r²SCAN single points in our DFT code, with a search for lower electronic states (96 atoms): 299 s on 8 vCPUs (Intel Xeon).", "the phases, bands and saddle relaxed again in PBEsol, in our DFT code, with steps from PET-MAD (96 atoms): 794 s on 8 vCPUs (Intel Xeon).", "PBEsol single points in our DFT code, with a search for lower electronic states (96 atoms): 102 s on 8 vCPUs (Intel Xeon).", "the phases, bands and saddle relaxed again in LDA, in our DFT code, with steps from PET-MAD (96 atoms): 311 s on 8 vCPUs (Intel Xeon).", "LDA single points in our DFT code, with a search for lower electronic states (96 atoms): 88 s on 8 vCPUs (Intel Xeon).", "HSE06 single points in our DFT code, with a search for lower electronic states (96 atoms): 799 s on 16 vCPUs (Intel Xeon)."]}